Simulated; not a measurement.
{"formula": "Ba3Lu4O9", "space_group": "R3", "property": "Bader charges", "method": {"name": "r²SCAN, with Bader's analysis of the density", "program": "our DFT code", "known_error": "In our tests on over 100 crystals, our DFT code's and VASP's mean charges of an element differed by 0.01 e in the median, and by about 0.3 e at most, in perchlorates, where our DFT code's match a calculation with all the electrons."}, "notes": ["A Bader charge is not an oxidation state: in a salt it's usually smaller, and in an alloy it also counts how the atoms share the space.", "Our own script averages the atoms' charges, and gives any maximum of the density on a bond between two like atoms of a non-metal or metalloid to those atoms.", "The remaining notes are on the crystal's structure and ground state.", "The gap in r²SCAN is typically 20 to 30% too narrow, by our tests."], "values": {"mean_charges_e": {"Ba": 1.53, "Lu": 2.13, "O": -1.46}, "mean_basin_volumes_Å3": {"Ba": 24.7, "Lu": 12.0, "O": 15.1}}, "structure": {"cell": {"a": 5.999, "c": 24.866}, "sites": [["Ba", "3a", 0, 0, 0], ["Ba", "3a", 0, 0, 0.1617], ["Ba", "3a", 0, 0, 0.5829], ["Lu", "3a", 0, 0, 0.2987], ["Lu", "3a", 0, 0, 0.4234], ["Lu", "3a", 0, 0, 0.7373], ["Lu", "3a", 0, 0, 0.8623], ["O", "9b", 0.0009, 0.5413, 0.5808], ["O", "9b", 0.0137, 0.4429, 0.0247], ["O", "9b", 0.1133, 0.7645, 0.4684]], "relaxed_in": "r²SCAN", "starting_structure": "a calculated one from the Materials Project"}, "ground_state": {"method": "r²SCAN", "program": "our DFT code", "energy_above_hull_meV_per_atom": 0, "magnetic_order": "none"}, "run_times": {"this_property": ["Our DFT code, r²SCAN single point with Bader charges (16 atoms, 196 k-points): 19 s on 16 vCPUs (AMD EPYC)."]}}